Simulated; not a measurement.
{"formula": "C12H10Br2", "space_group": "C2/c", "property": "Bader charges", "method": {"name": "r²SCAN+rVV10, with Bader's analysis of the density", "program": "our DFT code", "known_error": "In our tests on over 100 crystals, our DFT code's and VASP's mean charges of an element differed by 0.01 e in the median, and by about 0.3 e at most, in perchlorates, where our DFT code's match a calculation with all the electrons."}, "notes": ["Sites are numbered by element in the order of the structure's list, and are given only where an element's atoms differ by 0.05 e or more.", "A Bader charge is not an oxidation state: in a salt it's usually smaller, and in an alloy it also counts how the atoms share the space.", "Our own script averages the atoms' charges, and gives any maximum of the density on a bond between two like atoms of a non-metal or metalloid to those atoms.", "The remaining notes are on the crystal's structure and ground state.", "In a crystal of molecules, the gap in r²SCAN+rVV10 was typically 35 to 45% narrower than by G₀W₀ in our tests."], "values": {"mean_charges_e": {"C": -0.02, "H": 0.05, "Br": -0.11}, "charges_of_unlike_sites_e": {"C1": -0.02, "C2": 0.04, "C3": -0.11, "C4": -0.03, "C5": 0.02, "C6": -0.02, "H1": 0.04, "H2": 0.03, "H3": 0.02, "H4": 0.06, "H5": 0.07}, "mean_basin_volumes_Å3": {"C": 10.0, "H": 6.3, "Br": 33.3}}, "structure": {"cell": {"a": 20.31, "b": 3.919, "c": 12.621, "beta": 95.69}, "sites": [["C", "8f", 0.0648, 0.1491, 0.354], ["C", "8f", 0.1362, 0.1608, 0.3967], ["C", "8f", 0.1585, 0.3021, 0.4935], ["C", "8f", 0.1843, 0.0217, 0.3358], ["C", "8f", 0.2263, 0.3206, 0.5326], ["C", "8f", 0.2495, 0.4713, 0.6306], ["H", "8f", 0.0348, 0.0176, 0.4087], ["H", "8f", 0.0444, 0.4066, 0.3428], ["H", "8f", 0.0594, 0.0185, 0.2774], ["H", "8f", 0.1675, 0.0955, 0.76], ["H", "8f", 0.2146, 0.4159, 0.1797], ["Br", "8f", 0.0943, 0.4837, 0.5789]], "relaxed_in": "r²SCAN+rVV10", "starting_structure": "a measured one from the Crystallography Open Database"}, "ground_state": {"method": "r²SCAN+rVV10", "program": "our DFT code", "energy_above_hull_meV_per_atom": 121, "magnetic_order": "none"}, "run_times": {"this_property": ["Our DFT code, r²SCAN+rVV10 single point with Bader charges (48 atoms, 80 k-points): 29 s on 16 vCPUs (Intel Xeon)."]}}